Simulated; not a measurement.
{"formula": "Y3AgGa2", "space_group": "P4/mmm", "property": "orbital make-up of the electronic states", "method": {"name": "r²SCAN, with Löwdin's projections of the states", "program": "our DFT code", "known_error": "In our tests on 61 crystals, our DFT code and VASP agreed within 0.05 eV on a centre and 1 point on a share nine times in ten, but another choice of orbitals often changes a share by 10 to 60% of itself, and typically moves a centre by 0.1 eV, or by 0.3 for an early metal's d and 0.7 for a metal's p."}, "notes": ["Our DFT code projects the states on free atoms' orbitals, made orthogonal by Löwdin's method, and our own script averages over energy, so counts and shares are approximate.", "A shell's centre is the mean energy of the middle 80% of its filled states, over all its element's atoms, and its marks are the means around their 10% and 90% points. Its count includes its share of the bonds, so a formally empty shell has one too.", "Energies are from the Fermi level, and states are counted down to −12 eV, or −17 for Y 4d, Ga 4s and Ga 4p. A shell may have gaps between its marks, so its centre is a mean and needn't be a level. Weight in a distant band can pull a mark far out, and the centre too.", "Densities of states are of both spins, and are converged to about 5%, except beside narrow peaks and in dips. Those at the Fermi level are averaged over about 0.1 eV, so beside a steep edge they take in its tail.", "The rest of the states lies in shells that aren't named, such as most elements' outer s, or in no orbital, as between the atoms. Most metals' empty p shells aren't projected on, so their neighbours' counts and shares take in part of that weight.", "The d shell of Y is wide enough to take in part of the neighbours' states, so its weight in the filled states and at the Fermi level can be too high."], "structure": {"cell": {"a": 3.543, "c": 11.057}, "sites": [["Y", "1a", 0, 0, 0], ["Y", "2g", 0, 0, 0.33], ["Ag", "1d", 0.5, 0.5, 0.5], ["Ga", "2h", 0.5, 0.5, 0.169]], "relaxed_in": "r²SCAN", "starting_structure": "a calculated one from the Alexandria database"}, "values": {"filled_shells": {"Y 4d": {"electrons_per_atom": 2.1, "centre_eV": -2.09, "lower_mark_eV": -5.9, "upper_mark_eV": -0.3}, "Ag 4d": {"electrons_per_atom": 9.7, "centre_eV": -5.19, "lower_mark_eV": -5.5, "upper_mark_eV": -4.8}, "Ga 4s": {"electrons_per_atom": 1.2, "centre_eV": -6.39, "lower_mark_eV": -7.7, "upper_mark_eV": -3.7}, "Ga 4p": {"electrons_per_atom": 2.3, "centre_eV": -2.0, "lower_mark_eV": -4.8, "upper_mark_eV": -0.5}}, "states_at_the_fermi_level_per_eV_per_atom": 0.64, "mean_states_per_eV_per_atom_in_ranges_from_the_fermi_level": {"−1.5 to 0 eV": 0.58, "−0.3 to 0 eV": 0.63, "0 to 0.3 eV": 0.54, "0 to 1.5 eV": 0.84}, "shares_at_the_fermi_level_percent": {"Y 4d": 70, "Ga 4p": 18, "Ag 4d": 3, "Ga 4s": 2, "the rest": 8}, "states_at_the_fermi_level_per_eV_per_atom_of_its_element": {"Y 4d": 0.89, "Ag 4d": 0.1, "Ga 4s": 0.039, "Ga 4p": 0.34}}, "ground_state": {"method": "r²SCAN", "program": "our DFT code", "energy_above_hull_meV_per_atom": 75, "magnetic_order": "none"}, "notes_on_the_results": {"notes": ["Within 1.5 eV of the Fermi level the density of states, per eV and atom and averaged over about 0.1 eV, is highest (1.32) at +1.20 eV. Within 1.5 eV of the Fermi level it is lowest (0.47) at −1.25 eV."]}, "run_times": {"this_property": ["Our DFT code, r²SCAN single point with density of states (6 atoms, 400 k-points, 2,166-point k-mesh for the density of states): 43 s on 4 vCPUs (Intel Xeon)."]}}